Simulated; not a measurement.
{"formula": "ZrHSCl", "space_group": "R3m", "property": "one free layer's structure and bands, and the energy to peel it off the crystal", "method": {"name": "r²SCAN+rVV10", "program": "dft", "known_error": "In our tests its exfoliation energies lay within the wide scatter of measurements for three crystals and 35% under the one measurement for a fourth, the gaps of 11 monolayers were on average a fifth narrower than tunnelling spectra give on a substrate (which itself narrows them), and the ionisation energies of three dichalcogenides were within 0.15 eV of the usual values on a substrate, so that with the narrow gaps their affinities came out 0.4 to 0.6 eV too large, while wide-gap BN's ionisation energy was 1.5 eV too small."}, "notes": ["A layer's two faces differ, and the crystal's layers all point one way, so the free layer's energy includes that of the field across it, which the crystal lacks.", "Here k is in the reciprocal vectors of the layer's cell.", "The layer is polar, so its ionisation energies and affinities are for its lower face and then its upper one, by the heights in its structure.", "The layer's values leave out spin–orbit coupling.", "The shortest contact between the crystal's layers is S–Cl.", "The layer was relaxed with about 14 Å of vacuum between its images, keeping its symmetry, and wasn't tested for distortions or unstable vibrations. Its cell is converged to about 0.3% by its stress, with any steps made between relaxations in fixed cells.", "The space group and the ground state are the bulk crystal's, as are the sizes of the errors in the later notes, though their warnings about the method hold for the layer too.", "The remaining notes are on the crystal's structure and ground state.", "The gap in r²SCAN+rVV10 is typically 20 to 30% too narrow, by our tests."], "caution": "Some of these results are doubtful; see the notes after them.", "structure": {"free_layer": {"layer_group_in_its_standard_setting": "p3m1", "cell": {"a": 3.5, "b": 3.5, "gamma": 120.0}, "columns": ["element", "x", "y", "height_Å"], "atoms": [["Zr", 0.3333, 0.6667, -0.117], ["H", 0.6667, 0.3333, -0.001], ["S", 0.0, 0.0, -1.697], ["Cl", 0.0, 0.0, 1.697]], "relaxed_in": "r²SCAN+rVV10"}, "bulk_crystal": {"cell": {"a": 3.5, "c": 19.222}, "sites": [["Zr", "3a", 0, 0, 0], ["H", "3a", 0, 0, 0.3382], ["S", "3a", 0, 0, 0.5838], ["Cl", "3a", 0, 0, 0.7595]], "relaxed_in": "r²SCAN+rVV10", "starting_structure": "a calculated one from the Alexandria database"}}, "values": {"exfoliation_energy_meV_per_Å2": 19.9, "exfoliation_energy_meV_per_atom": 53, "exfoliation_energy_from_a_better_stacking_meV_per_Å2": 20.1, "layer_band_gap_eV": 2.52, "layer_gap_is_direct": null, "layer_least_direct_gap_eV": 2.52, "layer_least_direct_gap_at": "a point near k = (0.08, 0.06)", "layer_ionisation_energy_eV": [7.07, 5.66], "layer_electron_affinity_eV": [4.55, 3.14], "layer_step_in_vacuum_level_eV": 1.41, "layer_magnetic_order": "none", "layer_thickness_between_outermost_nuclei_Å": 3.39, "layer_strain_when_freed_percent": 0.0, "layer_spacing_in_the_crystal_Å": 6.41, "shortest_contact_between_layers_Å": 3.64}, "ground_state": {"method": "r²SCAN+rVV10", "program": "dft", "energy_above_hull_meV_per_atom": 0, "magnetic_order": "none"}, "notes_on_the_results": {"notes": ["By an estimate from runs of rigid layers, whose atoms were then relaxed, the crystal would gain 0.2 meV/Å² by sliding its layers to another stacking.", "The layer's gap comes out indirect, with its valence top at a point 0.2 of the way from Γ to K and its conduction bottom at a point 0.2 of the way from Γ to M, but by under 0.1 eV, too little for the method to settle.", "The layer's gap in HSE06 isn't given, since that is set up only for a layer with a gap of its own whose two faces' vacuum levels differ by under 0.5 eV."]}, "run_times": {"this_property": ["r²SCAN+rVV10 single point, 6 runs (4 atoms): from 7 s (49 k-points, cell with vacuum) to 11 s (245 k-points) on 4 vCPUs (Intel Xeon), summing to 51 s.", "r²SCAN+rVV10 relaxation in a fixed cell, 3 runs (4 atoms): from 8 s (49 k-points, cell with vacuum, 5 steps) to 14 s (245 k-points, 3 steps) on 4 vCPUs, summing to 30 s.", "r²SCAN+rVV10 single point with band energies, 2 runs (4 atoms, 49 k-points, cell with vacuum): 9 s (bands at 39 k-points) and 9 s (bands at 31 k-points) on 4 vCPUs (Intel Xeon).", "Together these used 6.6 vCPU-minutes."]}}